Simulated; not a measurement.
{"formula": "TiCrMn", "space_group": "Imma", "property": "magnetic moments under pressure", "method": {"name": "r²SCAN, from cells of slightly less and more volume with the shape and atoms relaxed, at 0 K", "program": "dft", "known_error": "In our tests of r²SCAN on three strongly magnetic metals, the net moment's fall with pressure was within 12% of the measured one in two of them, but three times too small in YFe₂, and in 29 crystals whose d ln m/d ln V was 1 or more, another meta-GGA found no magnetic order in half, and typically differed by a factor of two in the rest."}, "notes": ["r²SCAN can give V, Cr or Mn moments that are too large, or that the real metal lacks, and may then make it far too soft. In one test, on ten metals in which a third or more of the atoms were of those elements and had at least 1 μB, three bulk moduli were 24 to 43% below the measured ones, and the rest within 18%.", "The remaining notes are on the crystal's structure and ground state.", "r²SCAN puts the magnetic metals Cr, Fe and Co too low in energy beside many of their compounds, so one that has been made can seem unstable, most of all where that element is among its competing phases.", "r²SCAN can give a metal moments that are too large, or that the real one lacks, and can choose the wrong order."], "structure": {"cell": {"a": 4.718, "b": 4.998, "c": 6.788}, "sites": [["Ti", "4e", 0, 0.25, 0.6243], ["Cr", "4c", 0.25, 0.25, 0.25], ["Mn", "4a", 0, 0, 0]], "relaxed_in": "r²SCAN", "starting_structure": "a calculated one from the Alexandria database"}, "values": {"log_moment_slope_with_log_volume": 3.93, "hydrostatic_bulk_modulus_GPa": 138}, "ground_state": {"method": "r²SCAN", "program": "dft", "energy_above_hull_meV_per_atom": 68, "magnetic_order": "ferrimagnetic"}, "notes_on_the_results": {"notes": ["With 2% less and more volume (steps of 0.02 in ln V), and the shape and atoms relaxed, in the same magnetic order, the pressure changes by +2.91 and −2.61 GPa, which is a bulk modulus of 138 GPa. Each 1% of volume changes a by 0.26%, b by 0.36% and c by 0.37%.", "The integral of the spin density's size, which is 1.20 μB per atom, changes by −7.97% when squeezed and by +7.76% when stretched, so d ln m/d ln V is 3.93. The net moment changes by −0.025 and +0.018 μB per formula unit."]}, "run_times": {"this_property": ["r²SCAN relaxation in a fixed cell, 8 runs (6 atoms, 1,152 k-points, spin-polarised): from 11 s to 24 s (both of those: 2 steps) on 16 vCPUs, summing to 2.4 min."]}}